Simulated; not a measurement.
{"formula": "Ca2IrSi", "space_group": "Amm2", "property": "Bader charges", "method": {"name": "r²SCAN, with Bader's analysis of the density", "program": "our DFT code", "known_error": "In our tests on over 100 crystals, our DFT code's and VASP's mean charges of an element differed by 0.01 e in the median, and by about 0.3 e at most, in perchlorates, where our DFT code's match a calculation with all the electrons."}, "notes": ["A Bader charge is not an oxidation state: in a salt it's usually smaller, and in an alloy it also counts how the atoms share the space.", "Our own script averages the atoms' charges, and gives any maximum of the density on a bond between two like atoms of a non-metal or metalloid to those atoms.", "Electrons between the atoms, as in an electride, count as an atom's unless the density has a maximum there.", "The values leave out spin–orbit coupling."], "caution": "The crystal's structure or ground state is in some doubt; see the notes after the results.", "values": {"mean_charges_e": {"Ca": 1.37, "Ir": -2.64, "Si": -0.09}, "mean_basin_volumes_Å3": {"Ca": 15.3, "Ir": 39.9, "Si": 26.1}}, "structure": {"cell": {"a": 4.137, "b": 4.558, "c": 10.235}, "sites": [["Ca", "2a", 0, 0, 0], ["Ca", "2b", 0.5, 0, 0.29], ["Ir", "2a", 0, 0, 0.6955], ["Si", "2b", 0.5, 0, 0.5972]], "relaxed_in": "r²SCAN", "starting_structure": "a calculated one from the Alexandria database"}, "ground_state": {"method": "r²SCAN", "program": "our DFT code", "energy_above_hull_meV_per_atom": 79, "magnetic_order": "none"}, "notes_on_the_results": {"notes": ["The remaining notes are on the crystal's structure and ground state.", "Another structure of this formula, one from Alexandria in space group R3m, lies 35 meV per atom below the crystal."]}, "run_times": {"this_property": ["Our DFT code, r²SCAN single point with Bader charges (4 atoms, 2,160 k-points): 68 s on 4 vCPUs (Intel Xeon)."]}}